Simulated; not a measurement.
{"formula": "Sn(IO3)4", "space_group": "P-1", "property": "point defect", "of": {"defect": "interstitial O"}, "method": {"name": "DD-RSH-CAM supercell at one k-point, with the atoms held where r²SCAN+rVV10 left them after a search in PBEsol, and corrected for its size", "program": "VASP 6.6.1, with our DFT code for the band gap and the permittivities, and pydefect 0.10.1 for the correction"}, "notes": ["Charges from +4 to −2 were calculated, in a supercell of 68 atoms whose images lie 10.3 Å apart. There, at one mean-value k-point, away from Γ, VASP relaxed 23 defect structures with PBEsol, and then, with r²SCAN+rVV10, the best at each charge that the defect held. A relaxation stops, often at its first step in the second functional, once it is predicted to gain under 4 meV more in the first or 8 meV in the second, and that gain is counted. One that runs out of steps may have up to 50 meV left. The size correction (after Kumagai and Oba) uses a static permittivity of 8.3 to 13.5 by axis.", "VASP then ran DD-RSH-CAM on six of the defect's structures and on the perfect cell, with the atoms held. Those are the states that were stable in r²SCAN or might become so, and the hybrid hasn't tested any other charge. The valence-band top is the perfect cell's highest level, moved by r²SCAN's step from its k-point to the true top, and the gap of 5.5 eV is DD-RSH-CAM's by our DFT code. These values leave out spin–orbit coupling, which narrows the ground state's gap by 0.04 eV. DD-RSH-CAM's share of exact exchange falls from 100% at short range to 24% at long range, which is the inverse of the crystal's electronic permittivity, and is half way between at 0.4 Å.", "Each charge's spin was chosen at a k-point that splits degenerate levels, and in PBEsol unless another came close there, so a higher one may be the true one. Only its likeliest places were calculated, so a lower one may have been missed. Only the nearest neighbours are listed, so longer bonds may be left out.", "In our tests on nine oxides of Zn, Cd or main-group metals, DD-RSH-CAM's gap was always wider than the measured one, by 0.7 eV on average. So this gap may be too wide, and levels may lie nearer one edge or both than is given.", "The remaining notes are on the crystal's structure and ground state.", "The gap in r²SCAN+rVV10 is typically 20 to 30% too narrow, by our tests."], "caution": "Some of these results are doubtful; see the notes after them.", "structure": {"cell": {"a": 5.054, "b": 6.196, "c": 8.338, "alpha": 88.43, "beta": 88.81, "gamma": 89.26}, "sites": [["Sn", "1a", 0, 0, 0], ["I", "2i", 0.0142, 0.2946, 0.6544], ["I", "2i", 0.4969, 0.2293, 0.2598], ["O", "2i", 0.1435, 0.2515, 0.8605], ["O", "2i", 0.1585, 0.563, 0.6209], ["O", "2i", 0.2143, 0.0563, 0.2], ["O", "2i", 0.2672, 0.1377, 0.5533], ["O", "2i", 0.3057, 0.7996, 0.9261], ["O", "2i", 0.3479, 0.4818, 0.2094]], "relaxed_in": "r²SCAN+rVV10", "starting_structure": "a measured one from the Crystallography Open Database"}, "values": {"host_band_gap_eV": 5.47, "stable_charges": null, "transition_levels": [{"charges": "+3/+1", "above_valence_band_eV": null, "below_conduction_band_eV": null}, {"charges": "+1/0", "above_valence_band_eV": null, "below_conduction_band_eV": null}, {"charges": "0/-2", "above_valence_band_eV": null, "below_conduction_band_eV": null}]}, "ground_state": {"method": "r²SCAN+rVV10", "program": "our DFT code", "energy_above_hull_meV_per_atom": 4, "magnetic_order": "none"}, "notes_on_the_results": {"notes": ["The study in r²SCAN has these doubts. The closed shell at a charge of +2 came out unstable beside a stable open one, from whose structure it wasn't started. So a lower form or spin of it may have been missed, and its energy and levels aren't settled. The hybrid ran only on its structures, so a level beside a charge of +2 isn't settled here either.", "As the Fermi level rises through the gap, the defect's charge seems to go from +3 to +1, then 0, then −2. (+3/+1) isn't settled, and came out 1.44 eV above the valence-band top and 4.03 eV below the conduction-band bottom. It takes more than one electron at once (negative U), and there the charge +2 lies 1.24 eV higher. (+1/0) isn't settled, and came out 2.85 eV above the valence-band top and 2.62 eV below the conduction-band bottom. (0/−2) isn't settled: at a charge of −1, the search for a trapped hole found only one that has at most a quarter of its orbital on any one atom, and whose depth this method can't give. Such a carrier can still be a small polaron that one atom shares with its neighbours. By r²SCAN or r²SCAN+rVV10, with the self-interaction taken out, most that we examined had over two thirds of their orbital on seven atoms. Whatever that state's energy, the charges 0 and −2 cross 3.04 eV above the valence-band top and 2.42 eV below the conduction-band bottom. The charge of 0 may not be stable at all, since the state at a charge of −1 may lie lower.", "Counting from the valence-band top, the study from r²SCAN+rVV10's energies, in HSE06's gap of 4.2 eV, has (+3/+1) at 0.71 eV; (+1/0) at 1.73 eV; (0/−2) unsettled at 2.20 eV. That puts (+3/+1) 3.50 eV and (+1/0) 2.47 eV below HSE06's conduction-band bottom. Not all of that study's levels are settled.", "At a charge of −2, it has 1 I at 1.78 Å, and one O atom has moved 1.0 Å away from it. At a charge of 0, it has 1 O at 1.44 Å, and one O atom has moved 0.8 Å away from it. At a charge of +1, with one unpaired electron and 90% of the atoms' spin on two O, it has 1 O at 1.34 Å. At a charge of +3, with one unpaired electron and 93% of the atoms' spin on two O, it has 2 O at 1.34 to 1.42 Å, and one O atom has moved 1.0 Å towards it.", "At a charge of +4, DD-RSH-CAM leaves a force of 3.1 eV/Å, net of any in the perfect cell, on an atom of a localised state that misses being stable by 0.30 eV, so that state might gain up to some tenths of an eV by relaxing."], "on_the_method": {"known_error": "This sort of defect wasn't checked systematically, but donors' levels deeper than 0.1 eV were 0.4 eV from measured ones on average, and anion vacancies' 0.2 eV."}}, "run_times": {"this_property": ["Our DFT code, r²SCAN DFPT permittivity and Born charges with their ground state (17 atoms, 36 k-points, further k-points of its own for the field's response): 21 s on 16 vCPUs (AMD EPYC).", "Our DFT code, RPA@r²SCAN dielectric matrix at one q-point with its ground state (17 atoms, 2 k-points, 1,089 empty bands, 150 eV screening cutoff): 13 s on 16 vCPUs (AMD EPYC).", "Our DFT code, DD-RSH-CAM single point (17 atoms, 24 k-points): 83 s on 16 vCPUs (Intel Xeon).", "Our DFT code, DD-RSH-CAM's screened stand-in single point with band energies (17 atoms, 24 k-points, bands at 5 k-points): 3.0 min on 16 vCPUs (Intel Xeon).", "Our DFT code, r²SCAN single point (17 atoms, 36 k-points): 15 s on 4 vCPUs (AMD EPYC).", "Our DFT code, r²SCAN single point (17 atoms, 144 k-points): 12 s on 16 vCPUs (AMD EPYC).", "Our DFT code, r²SCAN single point with band energies, 3 runs (17 atoms, 36 k-points): from 8 s (bands at 30 k-points) to 17 s (bands at 131 k-points) on 16 vCPUs (AMD EPYC), summing to 35 s.", "Our DFT code, HSE06 single point with band energies (17 atoms, 24 k-points, bands at 5 k-points): 77 s on 16 vCPUs (AMD EPYC).", "Our DFT code, r²SCAN single point with band energies (17 atoms, 72 k-points, bands at 4 k-points): 8 s on 16 vCPUs (AMD EPYC).", "Our DFT code, r²SCAN DFPT Γ-point phonons, permittivity and Born charges with their ground state (17 atoms, 36 k-points, further k-points of its own for the field's response): 36 s on 16 vCPUs (AMD EPYC).", "pydefect, finite-size charge corrections, 38 runs: 2 to 4 s each on 4 vCPUs, summing to 89 s.", "Its runs, timed or not, include those on the perfect crystal, and the semilocal search for the defect's structures."]}}